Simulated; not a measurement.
{"formula": "HgIn4P4S", "space_group": "R3m", "property": "effective masses", "method": {"name": "r²SCAN+rVV10 without spin–orbit coupling or phonons, as the bare bands' conductivity masses, averaged over each edge's carriers at 300 K", "program": "The DFT code and BoltzTraP2 26.3.1", "known_error": "In our tests against HSE06 with spin–orbit coupling, r²SCAN's mean masses were 8% off for the electrons of 12 semiconductors and 13% off for the holes of nine, which were mostly too light."}, "notes": ["A carrier's mass is the harmonic mean over directions.", "The distance to the next band is the least at one k-point, among the states within 0.1 eV of the edge.", "Spin–orbit coupling on its heavy atoms can change the masses markedly.", "Spin–orbit coupling splits a degenerate valence top, and can make the holes' density-of-states mass lighter.", "The remaining notes are on the crystal's structure and ground state.", "Without spin–orbit coupling, a narrow gap in r²SCAN+rVV10 of a compound of Sb, Te, Hg or Tl can be too wide as well as too narrow."], "structure": {"cell": {"a": 4.159, "c": 51.093}, "sites": [["Hg", "3a", 0, 0, 0], ["In", "3a", 0, 0, 0.1974], ["In", "3a", 0, 0, 0.3976], ["In", "3a", 0, 0, 0.5969], ["In", "3a", 0, 0, 0.7975], ["P", "3a", 0, 0, 0.0481], ["P", "3a", 0, 0, 0.2474], ["P", "3a", 0, 0, 0.4477], ["P", "3a", 0, 0, 0.8475], ["S", "3a", 0, 0, 0.6455]], "relaxed_in": "r²SCAN+rVV10", "starting_structure": "a calculated one, made by putting other elements into a structure from the Materials Project or the Crystallography Open Database and relaxing it with the learned potential PET-OMat"}, "values": {"electron_mass_mₑ": 0.085, "electron_masses_by_direction_mₑ": {"in the ab plane": 0.088, "along c": 0.08}, "electron_density_of_states_mass_mₑ": 0.078, "effective_density_of_conduction_states_at_300_K_per_cm3": 5.5e+17, "conduction_bottom_at": "Γ", "distance_to_the_next_conduction_band_eV": 0.91, "hole_mass_mₑ": 0.54, "hole_masses_by_direction_mₑ": {"in the ab plane": 0.4, "along c": 2.0}, "hole_density_of_states_mass_mₑ": 1.1, "effective_density_of_valence_states_at_300_K_per_cm3": 3.1e+19, "valence_top_at": "Γ", "distance_to_the_next_valence_band_eV": 0.0}, "ground_state": {"method": "r²SCAN+rVV10", "program": "dft", "energy_above_hull_meV_per_atom": 26, "magnetic_order": "none"}, "notes_on_the_results": {"notes": ["Two bands meet at the valence top."]}, "run_times": {"this_property": ["r²SCAN+rVV10 single point with band energies (10 atoms, 121 k-points, bands at 28 k-points): 29 s on 4 vCPUs (AMD EPYC).", "r²SCAN+rVV10 single point with band energies, 5 runs (10 atoms, 121 k-points): from 18 s (bands at 82 k-points) to 56 s (bands at 320 k-points) on 16 vCPUs, summing to 3.0 min.", "BoltzTraP2, band interpolation and Boltzmann transport (10 atoms, 8 bands, 518 irreducible k-points): 8 s on 4 vCPUs (AMD EPYC).", "Together these used 50 vCPU-minutes."]}}